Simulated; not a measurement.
{"formula": "BaMg2Bi2", "space_group": "P-3m1", "property": "point defect", "of": {"defect": "interstitial H"}, "method": {"name": "r²SCAN+rVV10 supercell at one k-point, searched from several starting structures in PBEsol, corrected for its size, and set against HSE06's band edges", "program": "VASP 6.6.1, with our DFT code for the band edges and the permittivity, and pydefect 0.10.1 for the correction", "known_error": "Hydrogen's levels were 0.07 eV from measured ones on average in eight semiconductors; formation energies were 0.5 eV off for Schottky and Frenkel pairs, nearly all in halides, and a like calculation of neutral oxygen vacancies was 0.8 eV off."}, "notes": ["Charges from +1 to −1 were calculated, in a supercell of 50 atoms whose images lie 11.8 Å apart. There, at one mean-value k-point, away from Γ, VASP relaxed ten defect structures with PBEsol, and then, with r²SCAN+rVV10, the best at each charge that the defect held. A relaxation stops, often at its first step in the second functional, once it is predicted to gain under 4 meV more in the first or 8 meV in the second, and that gain is counted. One that runs out of steps may have up to 50 meV left. The size correction (after Kumagai and Oba) uses a static permittivity of 15.5 to 17.2 by axis.", "H₂ is taken as no richer than at 1000 K and 1 bar, and all else is at 0 K.", "Only its likeliest places were calculated, so a lower one may have been missed. Only the nearest neighbours are listed, so longer bonds may be left out.", "The remaining notes are on the crystal's structure and ground state.", "The ground state's two gaps alone don't show whether spin–orbit coupling has inverted the bands.", "Without spin–orbit coupling, the gap in r²SCAN+rVV10 of a compound of Pb, Bi or Po can be far wider than the real one, as it is in PbTe and Bi₂Te₃.", "With spin–orbit coupling a gap in r²SCAN+rVV10 is usually too narrow, unless the bands are inverted, so it needn't be nearer the real one than the gap without."], "structure": {"cell": {"a": 4.864, "c": 8.247}, "sites": [["Ba", "1a", 0, 0, 0], ["Mg", "2d", "1/3", "2/3", 0.3778], ["Bi", "2d", "1/3", "2/3", 0.7357]], "relaxed_in": "r²SCAN+rVV10", "starting_structure": "a measured one from the Crystallography Open Database"}, "values": {"host_band_gap_eV": 1.12, "stable_charges": [1, -1], "transition_levels": [{"charges": "+1/-1", "above_valence_band_eV": 0.17, "below_conduction_band_eV": 0.96}], "formation_energy_with_fermi_level_at_valence_band_top_eV": {"+1": 1.35, "-1": 1.69}, "formation_energy_with_fermi_level_in_mid_gap_eV": 1.13, "growth_for_these_energies": {"favours_the_defect": "most", "chemical_potentials_from_elements_at_0_K_eV": {"H": -0.71}, "in_equilibrium_with": ["H₂ gas at 1000 K and 1 bar"]}}, "ground_state": {"method": "r²SCAN+rVV10", "program": "our DFT code", "energy_above_hull_meV_per_atom": 0, "magnetic_order": "none"}, "notes_on_the_results": {"notes": ["Aligned by the mean electrostatic potential, HSE06's valence-band top lies 0.15 eV below r²SCAN+rVV10's, and its conduction-band bottom level with r²SCAN+rVV10's, whose gap is 0.97 eV with the supercell's settings. These values leave out spin–orbit coupling, which narrows the ground state's gap by 0.59 eV. Unless it is said below, a deep level stays put while those edges move, so its depth changes by that edge's shift.", "The level (+1/−1) takes more than one electron at once (negative U), and there the charge 0 lies 0.15 eV higher by a hydrogen-like estimate.", "At a charge of +1, it has 1 Bi at 1.92 Å and 1 Mg at 2.08 Å. At a charge of −1, it has 1 Mg at 2.03 Å and 3 Ba at 2.68 Å.", "In r²SCAN+rVV10 the lowest state at a charge of −1 came from the proton's own structure, and lies 0.86 eV below the best from the other starting structures."]}, "run_times": {"this_property": ["Our DFT code, r²SCAN single point, 2 runs (5 atoms): 4 s (75 k-points) and 6 s (288 k-points) on 4 vCPUs (AMD EPYC).", "Our DFT code, r²SCAN single point with band energies, 4 runs (5 atoms): from 5 s (75 k-points, bands at 12 k-points) to 8 s (75 k-points, bands at 68 k-points) on 4 vCPUs (AMD EPYC), summing to 26 s.", "Our DFT code, HSE06 single point with band energies (5 atoms, 144 k-points, bands at 2 k-points): 38 s on 16 vCPUs (AMD EPYC).", "Our DFT code, r²SCAN DFPT Γ-point phonons, permittivity and Born charges with their ground state (5 atoms, 196 k-points, 847-point k-mesh for the density and further k-points of its own for the field's response): 57 s on 16 vCPUs (AMD EPYC).", "pydefect, finite-size charge corrections, 12 runs: 2 s each on 4 vCPUs, summing to 24 s.", "Its runs, timed or not, include those on the perfect crystal, and any on an element, but not those behind its hull of competing phases."]}}